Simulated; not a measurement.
{"formula": "Cs6OS2", "space_group": "P2_1/c", "property": "effective masses", "method": {"name": "r²SCAN+rVV10 without spin–orbit coupling or phonons, as the bare bands' conductivity masses, averaged over each edge's carriers at 300 K", "program": "The DFT code and BoltzTraP2 26.3.1", "known_error": "We have no test on bands as narrow as its holes', whose masses depend strongly on the functional, and whose real carriers often hop as small polarons, while in our tests the electrons' masses of 12 semiconductors were 8% off HSE06's."}, "notes": ["A carrier's mass is the harmonic mean over directions.", "The distance to the next band is the least at one k-point, among the states within 0.1 eV of the edge.", "Coordinates of k are in the reciprocal axes of the conventional cell.", "The remaining notes are on the crystal's structure and ground state.", "The gap in r²SCAN+rVV10 is typically 20 to 30% too narrow, by our tests."], "caution": "The crystal's structure or ground state is in some doubt; see the notes after the results.", "values": {"electron_mass_mₑ": 0.47, "electron_masses_by_direction_mₑ": {"at 6° from a": 0.5, "across that direction": 0.46}, "electron_density_of_states_mass_mₑ": 0.45, "effective_density_of_conduction_states_at_300_K_per_cm3": 7.6e+18, "conduction_bottom_at": "Γ", "distance_to_the_next_conduction_band_eV": 0.34, "hole_mass_mₑ": 3.6, "hole_masses_by_direction_mₑ": {"at 11° from a": 2.8, "at 11° from the normal to the ab plane": 4.1, "along b": 4.6}, "hole_density_of_states_mass_mₑ": 8.3, "effective_density_of_valence_states_at_300_K_per_cm3": 6e+20, "valence_top_at": "near k = (0, 0.2, 0.02)", "distance_to_the_next_valence_band_eV": 0.0}, "structure": {"cell": {"a": 7.678, "b": 7.801, "c": 13.308, "beta": 125.03}, "sites": [["Cs", "4e", 0.1837, 0.0077, 0.2471], ["Cs", "4e", 0.2348, 0.7103, 0.032], ["Cs", "4e", 0.3256, 0.2031, 0.0364], ["O", "2a", 0, 0, 0], ["S", "4e", 0.2611, 0.0468, 0.7505]], "relaxed_in": "r²SCAN+rVV10", "starting_structure": "a calculated one from the Alexandria database"}, "ground_state": {"method": "r²SCAN+rVV10", "program": "dft", "energy_above_hull_meV_per_atom": 6, "magnetic_order": "none"}, "notes_on_the_results": {"notes": ["The valence band comes within 0.02 eV of its top at Γ too.", "The remaining notes are on the crystal's structure and ground state.", "The crystal's relaxation moved far from the starting structure."]}, "run_times": {"this_property": ["r²SCAN+rVV10 single point with band energies, 5 runs (18 atoms, 18 k-points): from 11 s (bands at 32 k-points) to 61 s (bands at 320 k-points) on 16 vCPUs, summing to 3.7 min.", "r²SCAN+rVV10 single point with band energies (18 atoms, 18 k-points, bands at 1 k-point): 14 s on 4 vCPUs (Intel Xeon).", "BoltzTraP2, band interpolation and Boltzmann transport (18 atoms, 18 bands, 475 irreducible k-points): 5 s on 4 vCPUs (Intel Xeon).", "Together these used 61 vCPU-minutes."]}}